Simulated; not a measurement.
{"formula": "V3WCr4", "space_group": "P4/mmm", "property": "orbital make-up of the electronic states", "method": {"name": "r²SCAN, with Löwdin's projections of the states", "program": "our DFT code", "known_error": "In our tests on 61 crystals, our DFT code and VASP agreed within 0.05 eV on a centre and 1 point on a share nine times in ten, but another choice of orbitals often changes a share by 10 to 60% of itself, and typically moves a centre by 0.1 eV, or by 0.3 for an early metal's d and 0.7 for a metal's p."}, "notes": ["Our DFT code projects the states on free atoms' orbitals, made orthogonal by Löwdin's method, and our own script averages over energy, so counts and shares are approximate.", "A shell's centre is the mean energy of the middle 80% of its filled states, over all its element's atoms, and its marks are the means around their 10% and 90% points. Its count includes its share of the bonds, so a formally empty shell has one too.", "Energies are from the Fermi level, and states are counted down to −17 eV. A shell may have gaps between its marks, so its centre is a mean and needn't be a level. Weight in a distant band can pull a mark far out, and the centre too.", "Densities of states are of both spins, and are converged to about 5%, except beside narrow peaks and in dips. Those at the Fermi level are averaged over about 0.1 eV, so beside a steep edge they take in its tail.", "The rest of the states lies in shells that aren't named, such as most elements' outer s, or in no orbital, as between the atoms. Most metals' empty p shells aren't projected on, so their neighbours' counts and shares take in part of that weight.", "These states are calculated without spin–orbit coupling, which would split W 5d.", "The remaining notes are on the crystal's structure and ground state.", "r²SCAN puts the magnetic metals Cr, Fe and Co too low in energy beside many of their compounds, so one that has been made can seem unstable, most of all where that element is among its competing phases.", "r²SCAN can give a metal moments that are too large, or that the real one lacks, and can choose the wrong order."], "structure": {"cell": {"a": 2.956, "c": 11.799}, "sites": [["V", "1a", 0, 0, 0], ["V", "2g", 0, 0, 0.2484], ["W", "1b", 0, 0, 0.5], ["Cr", "2h", 0.5, 0.5, 0.1243], ["Cr", "2h", 0.5, 0.5, 0.3709]], "relaxed_in": "r²SCAN", "starting_structure": "a calculated one from the Alexandria database"}, "values": {"filled_shells": {"V 3d": {"electrons_per_atom": 3.9, "centre_eV": -1.56, "lower_mark_eV": -3.2, "upper_mark_eV": -0.4}, "W 5d": {"electrons_per_atom": 4.9, "centre_eV": -2.81, "lower_mark_eV": -4.5, "upper_mark_eV": -0.9}, "Cr 3d": {"electrons_per_atom": 5.2, "centre_eV": -1.68, "lower_mark_eV": -3.4, "upper_mark_eV": -0.5}}, "states_at_the_fermi_level_per_eV_per_atom": 0.75, "mean_states_per_eV_per_atom_in_ranges_from_the_fermi_level": {"−1.5 to 0 eV": 1.56, "−0.3 to 0 eV": 1.05, "0 to 0.3 eV": 0.55, "0 to 1.5 eV": 0.55}, "shares_at_the_fermi_level_percent": {"Cr 3d": 44, "V 3d": 37, "W 5d": 3, "the rest": 16}, "states_at_the_fermi_level_per_eV_per_atom_of_its_element": {"V 3d": 0.74, "W 5d": 0.2, "Cr 3d": 0.66}}, "ground_state": {"method": "r²SCAN", "program": "our DFT code", "energy_above_hull_meV_per_atom": 70, "magnetic_order": "antiferromagnetic"}, "notes_on_the_results": {"notes": ["Within 1.5 eV of the Fermi level the density of states, per eV and atom and averaged over about 0.1 eV, is highest (2.07) at −0.85 eV. It stays above half of that from −2.28 to −0.12 eV, which reaches beyond those 1.5 eV. Within 1.5 eV of the Fermi level it is lowest (0.28) at +0.60 eV."]}, "run_times": {"this_property": ["Our DFT code, r²SCAN single point with density of states (16 atoms, 432 k-points, 1,452-point k-mesh for the density of states, spin-polarised): 97 s on 16 vCPUs (Intel Xeon)."]}}